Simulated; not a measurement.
{"formula": "HfN", "space_group": "Fm-3m", "property": "relaxed structure and ground state", "method": {"name": "BLYP", "program": "dft", "in_general": "The crystal is relaxed with density functional theory in a plane-wave PAW code, using BLYP, a GGA functional, with spin. DFT starts from a learned potential's guess (PET-MAD or PET-OMat) where that lies near the starting structure, and from the starting structure too where the guess goes far. A few collinear magnetic orders are tried wherever a moment survives, and the relaxation keeps the starting symmetry unless such an order lowers it. All this is at 0 K, for perfectly ordered crystals, without zero-point energy, spin–orbit coupling, a Hubbard U or long-range dispersion forces."}, "structure": {"cell": {"a": 4.596}, "sites": [["Hf", "4a", 0, 0, 0], ["N", "4b", 0.5, 0.5, 0.5]], "relaxed_in": "BLYP", "starting_structure": "a measured one from the Crystallography Open Database", "before_relaxation": {"space_group": "Fm-3m", "cell": {"a": 4.518}, "sites": [["Hf", "4a", 0, 0, 0], ["N", "4b", 0.5, 0.5, 0.5]]}}, "values": {"volume_Å3_per_atom": 12.14, "density_g_per_cm3": 13.17, "formation_energy_eV_per_atom": -1.573, "band_gap_eV": 0.0, "magnetic_order": "none"}, "measured": ["Measured at an unlisted temperature: a = 4.518 Å (Rudy, Metallurgical Transactions 1, 1249, 1970; COD 1539063). The relaxed volume is 5.3% larger."], "notes_on_the_results": {"notes": ["Relaxed HfN: space group Fm-3m, 2 atoms in the primitive cell, 12.14 Å³ per atom, 13.17 g/cm³", "Neighbours: Hf has 6 N at 2.30 Å and 12 Hf at 3.25 Å [HfN₆ octahedron]. N has 6 Hf at 2.30 Å.", "Formation energy: −1.573 eV per atom, from hcp Hf (space group P6_3/mmc) and N₂ molecules.", "Magnetism: no moments. No lower state came from starting with parallel spins.", "Band gap (BLYP): none, so it is a metal. The density of states at the Fermi level, averaged over about 0.1 eV, is 0.33 per eV per atom."]}, "run_times": {"this_calculation": ["BLYP single point, 4 runs (2 atoms): from 2 s (13×13×13 k-mesh, light settings) to 4 s (13×13×13 k-mesh, spin-polarised, light settings) on 4 vCPUs (Intel Xeon), summing to 12 s.", "BLYP relaxation, 2 runs (2 atoms): 14 s (20×20×20 k-mesh, 4 steps) and 19 s (16×16×16 k-mesh, 5 steps) on 4 vCPUs (Intel Xeon).", "BLYP single point with band energies (2 atoms, 12×12×12 k-mesh, bands at 256 k-points): 5 s on 4 vCPUs (Intel Xeon).", "Together these used 3.3 vCPU-minutes."]}}